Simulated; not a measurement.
{"formula": "RbPt2S3", "space_group": "R-3m", "property": "doping limits", "method": {"name": "r²SCAN supercells of the charged native defects, at one k-point, corrected for their size, and set against HSE06's band edges", "program": "VASP 6.6.1, with our DFT code for the band edges and the permittivity, and pydefect 0.10.1 for the correction", "known_error": "Where two crystals' limits differed by 0.75 eV or more, the one with the lower value had reached the higher measured carrier density in 26 of 26 p-type pairs, mostly against three oxides, and 36 of 47 n-type ones, and in wide gaps the limits can be too hopeful by 0.7 eV or more."}, "notes": ["The limits are from vacancies of Rb, Pt and S; interstitial Rb, Pt and S; the antisites Rb on Pt, Rb on S, Pt on Rb, Pt on S, S on Rb and S on Pt. Net charges are in brackets, with any spin. The elements' usual charges are no guide here, so each is taken with its electrons paired at growing charges of both signs, up to one that is too great for it, and beyond 4 only as far as its ions' full charges lead. One that involves only Rb keeps its usual charge, though. Unpaired electrons are tried where one of those states has a level for them. A listed state needn't be the defect's stable one anywhere in the gap, and at a high charge may include carriers that the host traps beside it. A defect that rebuilds its bonds in a way that wasn't calculated may cost less, which would make a limit too hopeful. The supercell has 48 atoms, and its images lie 10.6 Å apart. There, at one mean-value k-point, away from Γ, VASP relaxed 151 defect structures with PBEsol, and then, with r²SCAN, each defect's best at each charge that it held. A relaxation stops, often at its first step in the second functional, once it is predicted to gain under 4 meV more in the first or 8 meV in the second, and that gain is counted. One that runs out of steps may have up to 50 meV left. The size correction (after Kumagai and Oba) uses a static permittivity of 5.3 to 12.5 by axis.", "A limit is the Fermi level at which the first of these native defects costs nothing, and says nothing of whether a dopant dissolves or is shallow.", "The remaining notes are on the crystal's structure and ground state.", "The gap in r²SCAN is typically 20 to 30% too narrow, by our tests.", "With spin–orbit coupling a gap in r²SCAN is usually too narrow, so it needn't be nearer the real one than the gap without."], "values": {"host_band_gap_eV": 2.17, "p_type_limit_above_valence_band_eV": -0.09, "n_type_limit_below_conduction_band_eV": 0.04, "growth_for_these_limits": "the best for each doping"}, "structure": {"cell": {"a": 7.096, "c": 20.192}, "sites": [["Rb", "6c", 0, 0, 0.194], ["Pt", "3a", 0, 0, 0], ["Pt", "9e", 0.5, 0, 0], ["S", "18h", 0.1628, 0.8372, 0.6086]], "relaxed_in": "r²SCAN", "starting_structure": "a calculated one from the Materials Cloud three-dimensional crystals database, as copied in the data set Massive Atomic Diversity"}, "ground_state": {"method": "r²SCAN", "program": "our DFT code", "energy_above_hull_meV_per_atom": 0, "magnetic_order": "none"}, "notes_on_the_results": {"notes": ["Aligned by the mean electrostatic potential, HSE06's valence-band top lies 0.49 eV below r²SCAN's, and its conduction-band bottom 0.25 eV above r²SCAN's, whose gap is 1.44 eV with the supercell's settings. These values leave out spin–orbit coupling, which narrows the ground state's gap by 0.10 eV. The chemical potentials are bounded by the crystal's competing phases, calculated in our DFT code with r²SCAN at 0 K. Any lower form of its own formula is ignored.", "p-type limit: −0.09 eV, counted from the valence-band top into the gap, and so inside the band. Only with the Fermi level there would interstitial Rb (+) cost nothing. By HSE06's edges that is too near the edge to tell whether p-type doping is hindered. This is in the growth that favours p-type doping most, with chemical potentials, counted from the elements at 0 K, of −2.48 eV for Rb, −0.83 eV for Pt and −0.26 eV for S, in equilibrium with solid PtS₂ from the Materials Project and solid PtS from the Materials Project.", "In that growth, with the Fermi level at the valence-band top, the formation energies, in the order in which the donors would pin it, are 0.09 eV for interstitial Rb (+), 0.62 eV for S on Rb (3+), 0.53 eV for S on Rb (2+, spin 1/2), 0.64 eV for S on Pt (2+), 0.71 eV for the Pt vacancy (2+), 1.16 eV for interstitial S (2+), 1.18 eV for interstitial Pt (2+), 2.25 eV for the S vacancy (3+, spin 1/2), 0.76 eV for S on Pt (+, spin 1/2), 0.79 eV for interstitial S (+, spin 1/2), 1.67 eV for the S vacancy (2+), 0.86 eV for S on Rb (+, spin 1), 3.23 eV for Rb on S (3+), 2.18 eV for Rb on S (2+, spin 1/2), 3.80 eV for Rb on Pt (3+), 1.43 eV for interstitial Pt (+, spin 1/2), 1.43 eV for the Pt vacancy (+, spin 1/2), 3.83 eV for Rb on Pt (2+, spin 1/2), 1.92 eV for the S vacancy (+, spin 1/2), 2.40 eV for Rb on S (+), 2.47 eV for Rb on Pt (+), 2.73 eV for Pt on Rb (+, spin 1) and 3.45 eV for Pt on S (+, spin 1/2). Where a defect costs more at a greater charge, by these energies it never takes that charge with the Fermi level in the gap. Interstitial Rb (+) has 6 S at 3.02 Å.", "n-type limit: 0.04 eV, counted from the conduction-band bottom into the gap. With the Fermi level there, the Rb vacancy (−) and interstitial Pt (2−) cost nothing. By HSE06's edges that is too near the edge to tell whether n-type doping is hindered. This is in the growth that favours n-type doping most, with chemical potentials, counted from the elements at 0 K, of −1.74 eV for Rb, −0.29 eV for Pt and −0.87 eV for S, in equilibrium with solid Rb₂PtS₂ from the Materials Project.", "In that growth, with the Fermi level at the conduction-band bottom, the formation energies, in the order in which the acceptors would pin it, are −0.04 eV for the Rb vacancy (−), −0.07 eV for interstitial Pt (2−), 0.47 eV for the Pt vacancy (2−), 0.63 eV for interstitial Pt (−, spin 1/2), 1.63 eV for the S vacancy (2−), 3.42 eV for the Pt vacancy (4−), 3.45 eV for interstitial Pt (4−), 2.80 eV for the Pt vacancy (3−, spin 1/2), 2.84 eV for Pt on S (3−, spin 1/2), 1.96 eV for interstitial S (2−), 4.09 eV for Pt on S (4−), 1.11 eV for S on Rb (−), 3.34 eV for Rb on Pt (3−), 3.45 eV for S on Rb (3−, spin 1), 2.30 eV for Pt on S (2−), 1.21 eV for the Pt vacancy (−, spin 1/2), 2.52 eV for S on Pt (2−), 2.57 eV for S on Rb (2−, spin 1/2), 3.89 eV for Rb on S (3−), 5.51 eV for Pt on Rb (4−, spin 3/2), 1.42 eV for Rb on Pt (−), 1.43 eV for interstitial S (−, spin 1/2), 4.63 eV for Pt on Rb (3−, spin 1), 1.62 eV for the S vacancy (−, spin 1/2), 3.30 eV for Rb on Pt (2−, spin 1/2), 3.88 eV for Pt on Rb (2−, spin 1/2), 2.16 eV for Rb on S (−), 2.29 eV for Pt on S (−, spin 1/2), 2.47 eV for S on Pt (−, spin 1/2) and 3.25 eV for Pt on Rb (−). Where a defect costs more at a greater charge, by these energies it never takes that charge with the Fermi level in the gap. For the S vacancy (4−), S on Pt (4−) and S on Pt (6−) there is only a rough estimate from PBEsol, by which each would pin the Fermi level later. Around the Rb vacancy (−), its 9 nearest S (at first 3.45 to 3.91 Å away) move by under 0.05 Å on average, and its 4 nearest Pt (at first 3.48 to 3.92 Å away) move about 0.05 Å outwards.", "The Pt vacancy (4+), the Pt vacancy (3+), the S vacancy (4+), interstitial Pt (4+), interstitial Pt (3+), interstitial S (4+), interstitial S (3+), Pt on Rb (3+), Pt on Rb (2+), Pt on S (2+), Pt on S (4+), Pt on S (3+), S on Pt (4+) and S on Pt (3+) are left out, since each doesn't hold that charge here, and takes electrons from the valence band or from distant atoms. Interstitial Pt (3−), interstitial S (4−), interstitial S (3−) and Rb on S (2−) are left out, since each doesn't hold that charge here, and gives electrons to the conduction band or to distant atoms. Whether a defect holds a charge was tested only in PBEsol or r²SCAN, so a state that is left out might be held with the Fermi level between r²SCAN's band edge and HSE06's. Both limits lie beyond r²SCAN's own band edges, so such a state could pin the Fermi level sooner. A hole or an electron in a wide orbital that is made of a band's own states is taken to move with that band's edge from r²SCAN to HSE06. The formation energies above include that change, which is 0.49 eV for the S vacancy (3+, spin 1/2), 0.97 eV for interstitial S (2+), 0.49 eV for interstitial S (+, spin 1/2), 0.97 eV for Rb on S (3+), 0.49 eV for Pt on S (+, spin 1/2), 0.50 eV for interstitial Pt (4−), 0.25 eV for Pt on Rb (3−, spin 1), 0.25 eV for Pt on Rb (2−, spin 1/2), 0.25 eV for Pt on Rb (4−, spin 3/2), 0.50 eV for Pt on S (4−) and 0.25 eV for S on Rb (3−, spin 1)."]}, "run_times": {"this_property": ["Our DFT code, r²SCAN single point (12 atoms, 50 k-points): 7 s on 4 vCPUs (AMD EPYC).", "Our DFT code, HSE06 single point with band energies (12 atoms, 4×4×4 k-mesh, bands at 1 k-point): 53 s on 16 vCPUs (AMD EPYC).", "Our DFT code, r²SCAN single point with band energies (12 atoms, 4×4×4 k-mesh, bands at 4 k-points): 9 s on 4 vCPUs (AMD EPYC).", "Our DFT code, r²SCAN DFPT Γ-point phonons, permittivity and Born charges with their ground state (12 atoms, 108 k-points, further k-points of its own for the field's response): 54 s on 16 vCPUs (AMD EPYC).", "pydefect, finite-size charge corrections, 215 runs: 2 to 3 s each on 4 vCPUs, summing to 8.1 min.", "Its runs, timed or not, include those on the perfect crystal, and any on an element, but not those behind its hull of competing phases."]}}